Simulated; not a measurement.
{"formula": "MnNi6Rh2", "space_group": "C2/m", "property": "magnetocrystalline anisotropy and orbital moments", "method": {"name": "r²SCAN with spin–orbit coupling, in the projected form, by second variation, summed by tetrahedra", "program": "dft", "known_error": "On 20 ferromagnetic metals in our tests, given their measured structures and orders, it had the measured easy direction for 16 and the anisotropy constant within a factor of two for 10, but another order can reverse its sign. r²SCAN has no unique form for spins that can tilt. On 60 random magnets with small cells, in the DFT code but with smearing, older PAW data and coarser k-meshes, the spin–orbit part in its multicollinear form, which we trust less, differed from the projected form's by a median of 21%, and had the other sign for 6. In the projected form, second variation came within 10% of self-consistent runs for 56 of the 58 of those that had both."}, "notes": ["The anisotropy field is 2K/M, the magnetic hardness is √(K/μ₀M²), and the bound on the energy product is for a coercivity as large as that field.", "The anisotropy is for 0 K, and includes the dipolar energy. We haven't tested the orbital moments against measurements.", "An element's sites are numbered as they come in the structure.", "The remaining notes are on the crystal's structure and ground state.", "r²SCAN can give a metal moments that are too large, or that the real one lacks, and can choose the wrong order."], "values": {"anisotropy_constant_MJ_per_m3": 0.4, "anisotropy_energy_meV_per_magnetic_atom": 0.038, "easy_axis": "b", "hard_axis": "[−0.44 0 1]", "direction_is_clear_of_the_k_point_error": true, "anisotropy_field_T": 0.95, "magnetic_hardness_parameter": 0.67, "bound_on_the_energy_product_kJ_per_m3": 224, "spin_magnetisation_T": 1.06, "orbital_moments_μB": {"spins along b": {"Mn": 0.02, "Ni1": 0.061, "Ni2": 0.057, "Ni3": 0.051, "Rh": 0.033}, "spins along [0.58 0 1]": {"Mn": 0.022, "Ni1": 0.06, "Ni2": 0.053, "Ni3": 0.054, "Rh": 0.034}}}, "structure": {"cell": {"a": 10.888, "b": 3.563, "c": 5.729, "beta": 108.51}, "sites": [["Mn", "2a", 0, 0, 0], ["Ni", "4i", 0.1162, 0, 0.6728], ["Ni", "4i", 0.2244, 0, 0.3308], ["Ni", "4i", 0.3285, 0, 0.0022], ["Rh", "4i", 0.4403, 0, 0.6629]], "relaxed_in": "r²SCAN", "starting_structure": "a calculated one from the Alexandria database"}, "ground_state": {"method": "r²SCAN", "program": "dft", "energy_above_hull_meV_per_atom": 40, "magnetic_order": "ferromagnetic"}, "notes_on_the_results": {"notes": ["Spin–orbit coupling is added to the collinear state by second variation. In r²SCAN the spin moments within atomic spheres are Mn 3.56, Ni1 0.87, Ni2 0.87, Ni3 0.88, Rh 0.63 μB. The magnetic atoms are taken to be those of Mn, Ni1, Ni2 and Ni3.", "The easiest direction is b. Spins along [0.58 0 1] cost 0.0375 meV per magnetic atom more, and along [−0.44 0 1], the hardest, 0.1145. The barrier between the first two is K = 0.399 MJ/m³, to within about 0.075 from the k-points and how they are summed.", "In meV per magnetic atom, the energy along [0.58 0 1] less that along b is made of +0.045 from spin–orbit coupling in second variation with smearing, −0.009 from removing the smearing and +0.002 from the dipolar fields between the atoms (without a sample's shape). Half the change in each element's spin–orbit energy is Mn +0.002, Ni +0.060, Rh −0.017. That splits what two elements cause together equally between them, and would add up to the first part if second order were exact.", "Orbital moments are means over a site's atoms, projected on orthogonalised (Löwdin) atomic orbitals, in second variation, and positive where parallel to the atom's spin.", "The dipolar part is summed over the spin density of the run without spin–orbit coupling. It leaves out each atom's field on itself, taking an atom to be all the points that lie nearest to it.", "In its projected form, r²SCAN sees the spin density only along the direction that is being tested, so a tilt of the spins away from that direction has no exchange field.", "The finest k-mesh has 3,456 points. The directions' energies are summed on it by tetrahedra, which have no smearing but converge more slowly with the k-mesh. The density, the spin and orbital moments and the elements' shares have a Gaussian smearing of 0.1 eV. The PAW data and the cutoff, of 528 eV, are the defaults of the DFT code."]}, "run_times": {"this_property": ["r²SCAN single point (9 atoms, 432 k-points, spin-polarised): 24 s on 8 vCPUs (Intel Xeon).", "NumPy and SciPy, dipolar sum over the spin density: 3 s on 8 vCPUs (Intel Xeon).", "r²SCAN single point with force-theorem magnetic anisotropy, continued from the converged state (9 atoms, 432 k-points, 3,456-point k-mesh for the non-self-consistent bands, spin-polarised): 3.9 min on 8 vCPUs (Intel Xeon).", "Together these used 35 vCPU-minutes."]}}